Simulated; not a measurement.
{"property": "capture of carriers at a defect's level", "host": "tetragonal SrTiO₃", "formula": "SrTiO3", "space_group": "I4/mcm", "defect": "Tc on a site of Ti", "symbol": "Tc_Ti", "level": "(+3/+2)", "series": ["Capture at the levels of Tc_Ti in tetragonal SrTiO₃", "Capture at the (+3/+2) level of Tc_Ti in tetragonal SrTiO₃, alone and with a neighbouring defect", "Capture at the (+3/+2) level of defects on a site of Ti in tetragonal SrTiO₃", "Capture at the (+3/+2) level of Tc on a cation's site, in several hosts"], "method": "Every value is calculated by DFT, and not measured, in our plane-wave PAW DFT code. Each is under its method's name: the screened hybrid HSE06; DD-r²SCAN, which is r²SCAN with a share of 1/ε∞ = 0.177 of unscreened exact exchange; the middle-range hybrid HISS; or plain r²SCAN, whose gap is too narrow. The cell has 130 sites, on r²SCAN's lattice, with one mean-value k-point and smooth cutoffs centred on 510 eV (HSE06 and HISS) and 540 eV (DD-r²SCAN and r²SCAN). Each charge's start came from a search of many sites, shapes and spins in r²SCAN and HSE06. HSE06 relaxed those starts. To find two states that a downhill path joins, one charge's structure is then given the other charge and relaxed. Each method relaxed both states at those spins, and followed each along the line through the minima, with closed shells kept unpolarised. Lower electronic states were searched for at both minima's structures, and not at the other points. The points take a looser SCF tolerance than the default, which moved a test's energy by under 0.2 meV. Where the carrier leaves its orbital on the defect, the difference of the two curves is extended as a straight line. Levels have Kumagai and Oba's correction (Phys. Rev. B 89, 195205), and count from that method's own band edges. The ions beyond the cell are added, as a second vibration that a point charge displaces, to the relaxation energies, Huang–Rhys factors, light, barriers and cross-sections. Cross-sections follow Alkauskas, Yan and Van de Walle (Phys. Rev. B 90, 075202), on each method's anharmonic curves. All take HSE06's electron–phonon coupling with the bands within 26 meV of the edge, uncorrected for the cell's charge, and a point charge's Sommerfeld factor at HSE06's harmonic mean mass. That analysis is by our own code. There is no spin–orbit coupling, dispersion term, vibrational entropy or narrowing of the gap by vibrations.", "lab_check": {"result": "This kind missed most of the marks that were set before it was compared with measurements. Only its levels passed. The figures are HSE06's, mostly for Si, Ge and GaN, and no gate oxide or silicon nitride was checked.", "levels": "Passed in HSE06 and DD-r²SCAN, and missed in the other two. 55 of 57 were found, and missed by 0.13 eV on average (10% of the gap), and by up to 0.67. DD-r²SCAN's missed by 0.13, HISS's by 0.18 and r²SCAN's by 0.28. Differences within a host missed by 0.14 eV, which is 90% of their mean size, though those over 0.2 eV had the right sign in 93% of pairs. The only three in oxides (Ga₂O₃ and ZnO) were all about 0.4 eV too shallow (34 to 71% of their depth). HSE06's gaps of GaN and AlN are 8% too narrow, and the other hybrids' 5 to 16% too wide. Oxides' gaps may be further off.", "relaxation_energies": "Missed. 20 were too large by 0.17 eV on average (53% of the measured mean), as an offset and not a factor, and the other hybrids' were larger still. In GaN about 0.07 eV of that comes from how the measured ones are defined. Changes within a host were good to 28%, and those over 0.1 eV had the right sign in 96% of pairs. Ten phonon energies were 37% too low, largely as they leave out the ions beyond the cell.", "light": "Missed. All 16 energies were too low, by 0.45 eV on average (17%; DD-r²SCAN's missed by 12% and HISS's by 11%) and by up to 1.3 in ZnO, though changes over 0.2 eV within a host all had the right sign. Ten widths in GaN were within 11% on average, but their order was unreliable.", "cross_sections": "Missed badly. 30 of 44 got a value. The 16 that release under three times their relaxation energy were off by a median factor of 10, and by up to 10⁵. The other 14 were off by a median factor of about 6,000, and by up to 10¹⁰ or more, nearly all too low, as were all 7 at attractive centres.", "barriers": "Missed. The cross-sections' own had a value for only 11, which missed by 0.02 eV on average, or as much as their size. Of the 16 classical barriers on the curves, 8 were under 0.1 eV, and the rest were 0.12 to 2.3 eV. So a high barrier or a small cross-section here doesn't show that the real capture is slow."}, "known_error": "A random sample, of 69 levels of 25 defects, was repeated in HSE06 in a cell about twice as large, at one k-point. In gaps over 2 eV the levels moved by 0.3% of the gap on average, the relaxation energies by 1.5% of their mean and the barriers by 5% of theirs. In narrower gaps those were 1.3%, 7% and 27%, the last mostly in a few cases. Cross-sections typically moved under twofold, but at worst by over 10⁵ (in Ge). By the later, fuller set of those repeats, about one in nine distances between the minima, and one in seven Huang–Rhys factors, moved by 10% or more. Searching 26 crossings in all coordinates changed their barriers by about 20% of their mean, and lowered 5 by over 0.1 eV. In a small cell, VASP's HSE06 repeated 172 sums of the two relaxation energies to 0.3% of their mean in the wider gaps, and to 0.5% in the narrower. In one more it ended in another electronic state, and was 55% higher. A barrier that rests on an extended curve is rough. Searching 47 defects again, with three times the random moves, found a state that was over 0.1 eV lower at 5 of their 154 stable charges (3%), all in oxides.", "definitions": "Q is the mass-weighted distance along the straight line from the higher charge's minimum (x = 0) to the lower's (x = 1). A charge's relaxation energy is its energy at the other's structure above its own minimum. Its phonon energy is from the cell's curvature along Q about that minimum, and its Huang–Rhys factor counts the phonons in its relaxation. A barrier on the curves is the least classical energy at which the two states meet, with the carrier at its band's edge. Tunnelling or a crossing off the line can make a real activation energy far lower, and a repulsive centre's field adds to it. Marcus's is (released − λ)²/4λ, for the mean relaxation energy λ, where the two are within twofold. A capture is inverted if it releases more than the final charge's relaxation energy. Light's energies are vertical ones, between the level and that band's edge. They're given where they lie in the gap and both charges keep the carrier on the defect, and don't show that it glows. A width is at half height, for a Gaussian. It takes one vibration along the line for all those in the cell, and so is narrower than they would give wherever soft and stiff ones both take part. A cross-section is for direct capture by many phonons alone, into one final structure, and is the coefficient over √(3kT/m), with the density-of-states mass. It leaves out capture through excited or hydrogen-like states, other vibrations, Auger capture and light, so a real one can be far larger. The carrier is taken to be in its band, though many oxides trap holes by themselves. A host's atom between the sites, with an empty site beside it, has sometimes just swung aside by about 1 Å, with its bonds whole. A small v is a vacancy.", "notes_with_values_in_HSE06_unless_they_name_another_method": ["This host has a very soft polar vibration, so its values depend more than most on the cell and the lattice.", "Some of these results are doubtful; see the notes after them."], "band_gap_eV": {"HSE06": 3.35, "DD-r²SCAN": 3.75, "HISS": 4.06, "r²SCAN": 2.3}, "level_above_valence_band_eV": {"HSE06": 1.17, "DD-r²SCAN": 1.3, "HISS": 1.2, "r²SCAN": 0.87}, "distance_between_the_minima_u½Å": {"HSE06": 2.09, "DD-r²SCAN": 1.8, "HISS": 1.99, "r²SCAN": 1.66}, "longest_move_of_an_atom_Å": {"HSE06": 0.11, "DD-r²SCAN": 0.1, "HISS": 0.12, "r²SCAN": 0.08}, "part_of_each_relaxation_energy_from_ions_beyond_the_cell_eV": 0.31, "states": [{"charge": 3, "net_spin_μB": 0, "structure_in_HSE06": "One Tc lies on a 6-fold site of Ti, with 6 O at 1.84 to 1.86 Å.", "relaxation_energy_eV": {"HSE06": 0.9, "DD-r²SCAN": 0.88, "HISS": 0.99, "r²SCAN": 0.73}, "phonon_energy_meV": {"HSE06": 35, "DD-r²SCAN": 40, "HISS": 40, "r²SCAN": 36}, "Huang_Rhys_factor": {"HSE06": 20.0, "DD-r²SCAN": 18.0, "HISS": 20.0, "r²SCAN": 15.0}}, {"charge": 2, "net_spin_μB": 1, "structure_in_HSE06": "One Tc lies on a 6-fold site of Ti, with 6 O at 1.82 to 1.99 Å.", "relaxation_energy_eV": {"HSE06": 0.9, "DD-r²SCAN": 0.88, "HISS": 1.0, "r²SCAN": 0.74}, "phonon_energy_meV": {"HSE06": 35, "DD-r²SCAN": 40, "HISS": 40, "r²SCAN": 37}, "Huang_Rhys_factor": {"HSE06": 20.0, "DD-r²SCAN": 18.0, "HISS": 21.0, "r²SCAN": 15.0}}], "electron_capture": {"reaction": "Tc_Ti(+3) + e⁻ → Tc_Ti(+2)", "centre": "attractive", "energy_released_eV": {"HSE06": 2.18, "DD-r²SCAN": 2.45, "HISS": 2.86, "r²SCAN": 1.44}, "barrier_rests_on_an_extended_curve_in": "HSE06, DD-r²SCAN, HISS and r²SCAN", "Marcus's_barrier_eV": {"HSE06": 0.45, "DD-r²SCAN": 0.7, "HISS": 0.88, "r²SCAN": 0.17}, "emitted_light_eV": {"HSE06": 1.28, "DD-r²SCAN": 1.57, "HISS": 1.86, "r²SCAN": 0.7}, "its_width_at_0_K_eV": {"HISS": 0.54, "r²SCAN": 0.47}, "absorbed_light_that_frees_the_carrier_eV": {"HSE06": 3.08, "DD-r²SCAN": 3.34, "HISS": 3.85, "r²SCAN": 2.17}, "doubts_on_the_cross_section": "An attractive centre often captures much faster through its hydrogen-like states.", "direct_multiphonon_cross_section_at_300_K_cm²": {"HSE06": 1.6e-19, "DD-r²SCAN": 3e-21, "HISS": 5.1e-23, "r²SCAN": 3.9e-17}, "its_range_among_the_hybrids_in_decades": 3.5, "in_HSE06": {"coupling_eV_per_u½Å": 0.012, "coupling_taken_at": "Tc_Ti(+2)", "Sommerfeld_factor_at_300_K": 1.7, "coefficient_at_300_K_cm³_per_s": 1.8e-12, "cross_section_cm²": {"150 K": 7.9e-20, "450 K": 4.7e-19}, "its_activation_energy_near_300_K_eV": 0.05}}, "hole_capture": {"reaction": "Tc_Ti(+2) + h⁺ → Tc_Ti(+3)", "centre": "repulsive", "energy_released_eV": {"HSE06": 1.17, "DD-r²SCAN": 1.3, "HISS": 1.2, "r²SCAN": 0.87}, "barrier_on_the_curves_eV": {"HSE06": 0.02, "DD-r²SCAN": 0.05, "HISS": 0.01, "r²SCAN": 0.01}, "Marcus's_barrier_eV": {"HSE06": 0.02, "DD-r²SCAN": 0.05, "HISS": 0.01, "r²SCAN": 0.01}, "emitted_light_eV": {"HSE06": 0.28, "DD-r²SCAN": 0.41, "HISS": 0.21, "r²SCAN": 0.13}, "absorbed_light_that_frees_the_carrier_eV": {"HSE06": 2.07, "DD-r²SCAN": 2.18, "HISS": 2.19, "r²SCAN": 1.61}, "doubts_on_the_cross_section": "The coupling along the line is very weak, as it is where symmetry forbids it, so other vibrations, or a band just past the edge, may carry the capture. The coupling was taken at a minimum beyond the stretch over which the curves follow one orbital, so it may be another orbital's. The coupling is that of one of several orbitals of nearly the same energy, so the carrier's own may differ.", "direct_multiphonon_cross_section_at_300_K_cm²": {"HSE06": 2e-17, "DD-r²SCAN": 8.1e-18, "HISS": 2.3e-17, "r²SCAN": 2.1e-17}, "its_range_among_the_hybrids_in_decades": 0.5, "in_HSE06": {"coupling_eV_per_u½Å": 0.0019, "coupling_taken_at": "Tc_Ti(+3)", "Sommerfeld_factor_at_300_K": 0.59, "coefficient_at_300_K_cm³_per_s": 1.3e-10, "cross_section_cm²": {"150 K": 2.1e-17, "450 K": 1.9e-17}, "its_activation_energy_near_300_K_eV": 0.0}}, "agreement_between_methods": {"the_level_lies": {"in the gap's lower half": "HSE06, DD-r²SCAN, HISS and r²SCAN"}, "the_lower_barrier_on_the_curves_is": {"the hole's": "HSE06, DD-r²SCAN, HISS and r²SCAN"}, "the_electron's_capture_is": {"inverted": "HSE06, DD-r²SCAN, HISS and r²SCAN"}, "the_hole's_capture_is": {"inverted": "HSE06, DD-r²SCAN, HISS and r²SCAN"}, "range_of_λ_among_the_hybrids_as_percent_of_its_mean": 12}, "atoms_in_HSE06": {"orbital_that_takes_the_carrier": "By Löwdin's projections at x = 0.5 and one k-point, which can make like atoms differ, it has 50% on Tc1 (mostly d), 11% on O1 (mostly p), 11% on O2 (mostly p), 9% on O5 (mostly p) and 8% on O6 (mostly p), and 1% on the half of the atoms that is furthest from the defect.", "bonds_and_near_distances_that_change_most_Å_from_+3_to_+2": ["Ti2–O6 2.156 → 1.953", "Ti1–O5 2.150 → 1.980", "Ti2–O8 1.843 → 1.972", "O6–Tc1 1.862 → 1.989", "O7–Ti3 1.923 → 2.031", "Ti3–O8 2.017 → 1.911"], "columns": "atom | place at x = 0, in Å from the defect's middle | move to x = 1, in Å | moments at x = 0 and 1, in μB | Bader charges likewise", "about_those_places": "The cell is periodic, and some of these atoms lie nearer to each other, or to the defect's middle, by their images in the next cell than by these places."}, "curves_in_HSE06": {"columns": "x | Q in u½Å | the cell's energy in eV above its own minimum, of Tc_Ti(+3) | of Tc_Ti(+2). Brackets mark a point that the curve leaves out, as one charge's electrons are changing their state there or before it, and a dash one that wasn't obtained.", "points": ["-1.71 | -3.58 | 2.641 | –", "-1.32 | -2.76 | 1.436 | –", "-0.91 | -1.91 | 0.633 | –", "-0.48 | -1.00 | 0.159 | (1.157)", "0.00 | 0.00 | 0.000 | (0.588)", "0.25 | 0.52 | 0.039 | 0.336", "0.50 | 1.05 | 0.151 | 0.151", "0.75 | 1.57 | 0.334 | 0.039", "1.00 | 2.09 | 0.586 | 0.000", "1.48 | 3.09 | 1.286 | 0.161", "1.91 | 3.99 | 2.200 | 0.640", "2.29 | 4.79 | (3.244) | 1.445", "2.66 | 5.56 | – | 2.650"]}, "host_crystal": {"primitive_cell_Å": ["-5.5178 0.0000 0.0000", "0.0000 -5.5178 0.0000", "2.7589 2.7589 3.9129"], "supercell_matrix": [[-2, 1, 0], [-1, -1, 1], [2, 1, 3]], "nearest_image_Å": 12.3, "means_over_directions_in_r²SCAN": {"optical_permittivity": 5.65, "static_permittivity": 335.0, "mean_longitudinal_optical_phonon_meV": 91}, "masses_of_one_band_and_valley_in_HSE06": {"electron": {"density_of_states": 1.0, "harmonic_mean": 0.59}, "hole": {"density_of_states": 3.2, "harmonic_mean": 1.2}}}, "notes_on_the_results": {"notes_with_values_in_HSE06_unless_they_name_another_method": ["In HSE06 and DD-r²SCAN the carrier changes its orbital on the defect between the minima. The curves keep to one orbital, so barriers beyond that change are less sure.", "In the search for starts, HSE06's perfect cell of this host gained energy by distorting, and a defect's two charges may take unequal parts of that gain."]}, "run_times": ["HSE06 relaxation and search for lower electronic states in our DFT code, 3 runs (130 atoms): 28 to 39 s each on one H100.", "HSE06 in our DFT code: both charges' relaxations, the points of both curves, and the searches for lower electronic states (130 atoms): 257 s on one H100.", "HSE06 relaxation of the perfect supercell, and band edges in the primitive cell, in our DFT code (130 atoms): 22 s on one H100.", "HSE06 electron–phonon couplings with the band edges in our DFT code (130 atoms): 113 s on one H100.", "DD-r²SCAN in our DFT code: both charges' relaxations, the points of both curves, and the searches for lower electronic states (130 atoms): 273 s on one H100.", "DD-r²SCAN relaxation of the perfect supercell, and band edges in the primitive cell, in our DFT code (130 atoms): 32 s on one H100.", "HISS in our DFT code: both charges' relaxations, the points of both curves, and the searches for lower electronic states (130 atoms): 272 s on one H100.", "HISS relaxation of the perfect supercell, and band edges in the primitive cell, in our DFT code (130 atoms): 38 s on one H100.", "r²SCAN in our DFT code: both charges' relaxations, the points of both curves, and the searches for lower electronic states (130 atoms): 1,251 s on 32 vCPUs (AMD EPYC 9755).", "r²SCAN relaxation of the perfect supercell, and band edges in the primitive cell, in our DFT code (130 atoms): 18 s on 32 vCPUs (Intel Xeon)."]}